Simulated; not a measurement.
{"material": "PtSeS on PbI₂", "family": "stacked monolayers of unlike semiconductors", "design": {"first": "PbI2", "second": "PtSeS"}, "what": "The band offsets of one monolayer on another. The barrier for an electron is the second sheet's conduction edge less the first's, and for a hole the first's valence edge less the second's. Where a sheet's two faces are of different elements, the one named last faces the other sheet. A polar sheet's free structure may be given either way up. No sheet's stability was tested. Structures are Cartesian, in Å.", "method": "The programs are VASP 6.6.1 (our patched build r9) and our DFT code, both without spin polarisation. Each free sheet is relaxed in r²SCAN+rVV10 in VASP, within its structure type, after a rough relaxation in PBEsol. Its band edges against the vacuum are from HSE06 in VASP, plus a shift by spin–orbit coupling. Its r²SCAN edges, which are given for comparison, are also VASP's, without the coupling. For PbI₂, the spin–orbit shift is the difference between HSE06's bands with and without the coupling, in our DFT code. That sheet's bands are then interpolated onto a finer k-mesh, with the help of r²SCAN's bands with the coupling, also from our DFT code. For PtSeS, the spin–orbit shift is from r²SCAN in VASP. The rise in the vacuum level across PtSeS is from HSE06 in VASP, without the coupling. A slightly strained common cell gives the spacing, the binding and the dipole that joining makes, which is added to the offsets. The stack is relaxed in r²SCAN+rVV10 in VASP, with no dipole correction, and then in our DFT code, with a dipole correction, to forces of 0.03 eV/Å. Its binding and dipole are from single points in r²SCAN+rVV10 in our DFT code, with a dipole correction and without spin–orbit coupling. The common cell stands for a twisted or incommensurate stack, on which the spacing and binding depend. The sheets' mixing of states and screening of each other are left out, as are excitons, and an alloy is one ordered cell. The check against measurements used only VASP, with spin–orbit shifts from r²SCAN, so the steps in our DFT code are untested against measurement.", "check_against_measurements": {"summary": "No barrier for electrons was scored against a measurement in this family. Five between dichalcogenides of Mo, W or Pt were missed by 0.07 eV on average (Baranowski 2017, Li 2021, Catanzaro 2023, Zhao 2024, Zhang 2025). The one that was found for another sheet, from MoS₂ into BN, is converted from two measurements for holes that disagree (Xing 2020, Huberich 2026), and the calculation is 1.3 eV under their mean. The barrier for holes failed its check, mostly through doubtful measurements that it missed by up to 2.8 eV, as from WSe₂ into SnS₂ (Zribi 2019). It was 0.4 to 0.5 eV too small into BN from three dichalcogenides (Ulstrup 2019, Sushko 2020, Magorrian 2022), and 0.4 too large from MoSe₂ into PbI₂ (Xiao 2020). From WS₂ into GaS it is 0.97 eV, against 0.58 for stoichiometric GaS and 0.92 for a sulphur-poor film (Lu 2021). The least change below is a guess from those misses. No binding energy was checked.", "properties": {"barrier for electrons": {"bar": "unchecked", "least_change_taken_as_resolved": "0.6 eV"}}, "failed": {"barrier for holes": "an error in a change of 1.12 eV, against a bar of 0.35 and 1.07 for predicting no change, mostly through three doubtful measurements among nine"}}, "caution": "Some of these results are doubtful; see the notes after them.", "first": {"name": "PbI2", "formula": "PbI2", "structure_type": "octahedra, like CdI₂", "edges_against_the_facing_vacuum_eV": {"r2SCAN": {"valence": -6.648, "conduction": -3.652}, "HSE06": {"valence": -6.923, "conduction": -3.611}, "HSE06_with_spin_orbit_shift": {"valence": -6.747, "conduction": -4.297}}, "edges_in_this_cell's_zone": ["0.29 Å⁻¹ from Γ", "Γ"], "gap_eV": 2.45, "least_direct_gap_eV": 2.702, "vacuum_rise_from_far_to_facing_side_eV": 0.0, "before_relaxing": {"symbols": ["I", "Pb", "I"], "cell": [[4.4902, 0.0, 0.0], [-2.2451, 3.888627, 0.0], [0.0, 0.0, 17.543427]], "positions": [[0.0, 2.592418, 7.0], [0.0, 0.0, 8.771713], [2.2451, 1.296209, 10.543427]]}, "relaxed": {"symbols": ["I", "Pb", "I"], "cell": [[4.564774, 0.0, 0.0], [-2.282387, 3.95321, 0.0], [0.0, 0.0, 17.767776]], "positions": [[-0.0, 2.635473, 7.0], [-0.0, 0.0, 8.883888], [2.282387, 1.317737, 10.767776]]}}, "second": {"name": "PtSeS", "formula": "PtSeS", "structure_type": "octahedra, like CdI₂", "edges_against_the_facing_vacuum_eV": {"r2SCAN": {"valence": -6.623, "conduction": -4.838}, "HSE06": {"valence": -6.923, "conduction": -4.655}, "HSE06_with_spin_orbit_shift": {"valence": -6.786, "conduction": -4.675}}, "edges_in_this_cell's_zone": ["Γ", "0.45 Å⁻¹ from Γ"], "gap_eV": 2.111, "least_direct_gap_eV": 2.29, "vacuum_rise_from_far_to_facing_side_eV": 0.744, "before_relaxing": {"symbols": ["S", "Pt", "Se"], "cell": [[3.4463, 0.0, 0.0], [-1.72315, 2.984583, 0.0], [0.0, 0.0, 16.970596]], "positions": [[-0.0, 1.989722, 7.0], [0.0, 0.0, 8.359818], [1.72315, 0.994861, 9.970596]]}, "relaxed": {"symbols": ["S", "Pt", "Se"], "cell": [[3.606292, 0.0, 0.0], [-1.803146, 3.12314, 0.0], [0.0, 0.0, 16.576884]], "positions": [[-0.0, 2.082093, 7.0], [-0.0, 0.0, 8.224162], [1.803146, 1.041047, 9.576884]]}}, "alignment": "type I, with both carriers lowest in PtSeS", "barriers_from_first_into_second_eV": {"electron": -0.242, "hole": -0.097}, "stack": {"principal_strains": [[0.0173, 0.0173], [-0.0165, -0.0165]], "spacing_A": 3.463, "rigid_binding_meV_per_A2": 11.0, "rise_of_second_sheet_by_the_dipole_eV": 0.137, "before_relaxing": {"symbols": ["I", "Pb", "I", "I", "Pb", "I", "I", "Pb", "I", "I", "Pb", "I", "I", "Pb", "I", "I", "Pb", "I", "I", "Pb", "I", "S", "Pt", "Se", "S", "Pt", "Se", "S", "Pt", "Se", "S", "Pt", "Se", "S", "Pt", "Se", "S", "Pt", "Se", "S", "Pt", "Se", "S", "Pt", "Se", "S", "Pt", "Se", "S", "Pt", "Se", "S", "Pt", "Se", "S", "Pt", "Se"], "cell": [[12.286664, 0.0, 0.0], [-6.143333, 10.640563, 0.0], [0.0, 0.0, 23.88166]], "positions": [[5.265713, 1.013387, 7.0], [7.898569, 1.52008, 8.883888], [6.143331, 3.546854, 10.767776], [4.388094, 5.573628, 7.0], [7.02095, 6.080322, 8.883888], [5.265712, 8.107095, 10.767776], [0.877619, 2.533467, 7.0], [3.510475, 3.040161, 8.883888], [1.755237, 5.066935, 10.767776], [3.510475, 10.133869, 7.0], [0.0, 0.0, 8.883888], [10.531425, 2.026774, 10.767776], [-0.0, 7.093709, 7.0], [2.632856, 7.600402, 8.883888], [0.877618, 9.627176, 10.767776], [8.776188, 4.053548, 7.0], [-0.877619, 4.560241, 8.883888], [-2.632857, 6.587015, 10.767776], [-4.388095, 8.613789, 7.0], [-1.755238, 9.120482, 8.883888], [2.632856, 0.506693, 10.767776], [8.501109, 0.17, 14.304776], [9.524998, 1.943427, 15.528938], [7.47722, 1.943427, 16.88166], [5.429443, 5.490282, 14.304776], [6.453331, 7.263708, 15.528938], [4.405554, 7.263708, 16.88166], [5.429443, 1.943427, 14.304776], [6.453332, 3.716854, 15.528938], [4.405554, 3.716854, 16.88166], [-0.713889, 9.037136, 14.304776], [6.453332, 0.17, 15.528938], [4.405554, 0.17, 16.88166], [2.357777, 7.263709, 14.304776], [3.381665, 9.037136, 15.528938], [1.333888, 9.037135, 16.88166], [2.357777, 3.716855, 14.304776], [3.381665, 5.490281, 15.528938], [1.333888, 5.490281, 16.88166], [2.357777, 0.17, 14.304776], [3.381666, 1.943427, 15.528938], [1.333888, 1.943427, 16.88166], [-0.713889, 5.490282, 14.304776], [0.309999, 7.263708, 15.528938], [-1.737778, 7.263708, 16.88166], [-0.713889, 1.943427, 14.304776], [0.31, 3.716854, 15.528938], [-1.737778, 3.716854, 16.88166], [5.429443, 9.037136, 14.304776], [0.31, 0.17, 15.528938], [10.548886, 0.17, 16.88166], [-3.785555, 7.263709, 14.304776], [-2.761667, 9.037136, 15.528938], [-4.809444, 9.037135, 16.88166], [8.501109, 3.716855, 14.304776], [-2.761666, 5.490281, 15.528938], [7.47722, 5.490281, 16.88166]]}, "relaxed": {"symbols": ["I", "Pb", "I", "I", "Pb", "I", "I", "Pb", "I", "I", "Pb", "I", "I", "Pb", "I", "I", "Pb", "I", "I", "Pb", "I", "S", "Pt", "Se", "S", "Pt", "Se", "S", "Pt", "Se", "S", "Pt", "Se", "S", "Pt", "Se", "S", "Pt", "Se", "S", "Pt", "Se", "S", "Pt", "Se", "S", "Pt", "Se", "S", "Pt", "Se", "S", "Pt", "Se", "S", "Pt", "Se"], "cell": [[12.286664, 0.0, 0.0], [-6.143333, 10.640563, 0.0], [0.0, 0.0, 23.896135]], "positions": [[5.23625, 1.00668, 7.065696], [7.876613, 1.510718, 8.905282], [6.143234, 3.547307, 10.753929], [4.392018, 5.577701, 7.060764], [7.023377, 6.057372, 8.904925], [5.250506, 8.045787, 10.733892], [0.872304, 2.502087, 7.08172], [3.50696, 3.051198, 8.9045], [1.728974, 5.077243, 10.752089], [3.504278, 10.127179, 7.074465], [-0.019782, -0.017696, 8.917169], [10.474233, 2.016336, 10.737814], [-0.012938, 7.073442, 7.063726], [2.619606, 7.584204, 8.90744], [0.88104, 9.615063, 10.753605], [8.771649, 4.032039, 7.05804], [-0.892411, 4.544909, 8.906883], [-2.61537, 6.562077, 10.743174], [-4.39744, 8.613577, 7.084083], [-1.748153, 9.107985, 8.905894], [2.646383, 0.521441, 10.704838], [8.508801, 0.182313, 14.183693], [9.530217, 1.950279, 15.442807], [7.473617, 1.954685, 16.809247], [5.441173, 5.517467, 14.176685], [6.457128, 7.275741, 15.468264], [4.395833, 7.271353, 16.834568], [5.412531, 1.939863, 14.188774], [6.459074, 3.725605, 15.416152], [4.427803, 3.74497, 16.825563], [-0.741034, 9.042211, 14.196058], [6.45136, 0.174189, 15.434849], [4.429206, 0.17274, 16.863404], [2.369452, 7.28202, 14.170878], [3.381732, 9.05068, 15.449682], [1.326174, 9.038327, 16.81785], [2.372044, 3.700122, 14.20875], [3.391122, 5.503269, 15.428935], [1.349309, 5.511617, 16.820789], [2.347041, 0.168905, 14.27567], [3.389612, 1.948984, 15.485438], [1.34835, 1.973473, 16.89019], [-0.701697, 5.479584, 14.177048], [0.314503, 7.26698, 15.423869], [-1.7171, 7.243349, 16.834054], [-0.681599, 1.93094, 14.237665], [0.324054, 3.721852, 15.461554], [-1.735359, 3.726912, 16.827907], [5.450734, 9.074211, 14.244343], [0.315392, 0.178977, 15.528507], [10.520472, 0.182439, 16.865956], [-3.791384, 7.288992, 14.216727], [-2.759815, 9.037544, 15.493432], [-4.804849, 9.023988, 16.896602], [8.514358, 3.719243, 14.164115], [-2.753516, 5.491863, 15.429512], [7.487203, 5.481734, 16.817964]]}}, "notes_on_the_results": {"warnings": ["One barrier is too near zero for this method to settle the type of alignment."]}, "run_times": ["HSE06 bands of a free sheet in our DFT code, on 12×12 k-points (3 atoms): 80 s on 16 vCPUs (Intel Xeon).", "HSE06 bands of a free sheet with spin–orbit coupling in our DFT code, on 12×12 k-points (3 atoms): 552 s on 16 vCPUs (Intel Xeon).", "r²SCAN bands of a free sheet with spin–orbit coupling in our DFT code, on 24×24 k-points (3 atoms): 36 s on 16 vCPUs (Intel Xeon).", "relaxation in r²SCAN+rVV10, in our DFT code (57 atoms): 95 s on 8 vCPUs (AMD EPYC).", "single point in r²SCAN+rVV10, in our DFT code, 3 runs (21 to 57 atoms): 32 to 56 s each on 8 vCPUs (AMD EPYC, Intel Xeon)."]}